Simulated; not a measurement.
{"formula": "C12H14N2", "space_group": "P2_1", "property": "effective masses", "method": {"name": "r²SCAN+rVV10 without spin–orbit coupling or phonons, as the bare bands' conductivity masses, averaged over each edge's carriers at 300 K", "program": "The DFT code and BoltzTraP2 26.3.1"}, "notes": ["A carrier's mass is the harmonic mean over directions.", "The distance to the next band is the least at one k-point, among the states within 0.1 eV of the edge.", "Values are capped at 50 mₑ. A heavier mass is only rough, and the interpolation's noise can make it far too light.", "Coordinates of k are in the reciprocal axes of the conventional cell.", "The remaining notes are on the crystal's structure and ground state.", "In a crystal of molecules, the gap in r²SCAN+rVV10 was typically 35 to 45% narrower than by G₀W₀ in our tests."], "caution": "Some of these results are doubtful; see the notes after them.", "values": {"electron_mass_mₑ": 2.9, "electron_masses_by_direction_mₑ": {"along b": 1.1, "along a": 7.2, "normal to the ab plane": "over 50"}, "electron_density_of_states_mass_mₑ": 3.2, "effective_density_of_conduction_states_at_300_K_per_cm3": 1.4e+20, "conduction_bottom_at": "zone-boundary point k = (0.5, 0, −0.5)", "distance_to_the_next_conduction_band_eV": 0.11, "hole_mass_mₑ": 4.4, "hole_masses_by_direction_mₑ": {"along a": 2.6, "along b": 3.4, "normal to the ab plane": "over 50"}, "hole_density_of_states_mass_mₑ": 6.0, "effective_density_of_valence_states_at_300_K_per_cm3": 3.7e+20, "valence_top_at": "near k = (0, 0.43, 0)", "distance_to_the_next_valence_band_eV": 0.0}, "structure": {"cell": {"a": 6.186, "b": 5.281, "c": 15.204, "beta": 98.57}, "sites": [["C", "2a", 0.0522, -0.0181, 0.2061], ["C", "2a", 0.0606, 0.6974, 0.8444], ["C", "2a", 0.1532, 0.1811, 0.5671], ["C", "2a", 0.1746, 0, 0.6341], ["C", "2a", 0.2545, 0.8199, 0.8301], ["C", "2a", 0.2888, 0.0059, 0.8953], ["C", "2a", 0.3333, 0.3245, 0.5523], ["C", "2a", 0.3759, 0.9589, 0.6874], ["C", "2a", 0.3972, 0.7651, 0.7612], ["C", "2a", 0.4449, 0.603, 0.3282], ["C", "2a", 0.4697, 0.1902, 0.9168], ["C", "2a", 0.4658, 0.7851, 0.3952], ["H", "2a", -0.0036, 0.211, 0.526], ["H", "2a", 0.0336, 0.8888, 0.6457], ["H", "2a", 0.0641, 0.3396, 0.7778], ["H", "2a", 0.0966, 0.098, 0.9965], ["H", "2a", 0.1656, 0.8907, 0.1676], ["H", "2a", 0.1462, 0.0447, 0.269], ["H", "2a", 0.288, 0.5726, 0.2869], ["H", "2a", 0.3185, 0.4655, 0.5001], ["H", "2a", 0.3256, 0.8971, 0.4068], ["H", "2a", 0.3575, 0.5775, 0.7324], ["H", "2a", 0.3742, 0.601, 0.0902], ["H", "2a", 0.449, 0.3557, 0.8732], ["H", "2a", 0.4318, 0.2581, 0.2073], ["H", "2a", 0.4786, 0.2563, 0.9852], ["N", "2a", 0.0192, 0.3007, 0.0866], ["N", "2a", 0.1227, 0.9878, 0.9429]], "relaxed_in": "r²SCAN+rVV10", "starting_structure": "a measured one from the Crystallography Open Database"}, "ground_state": {"method": "r²SCAN+rVV10", "program": "dft", "energy_above_hull_meV_per_atom": 142, "magnetic_order": "none"}, "notes_on_the_results": {"notes": ["Electrons, whose edge lies at the zone-boundary point k = (0.5, 0, −0.5): 1.15 mₑ along b, 7.19 along a and 64 normal to the ab plane, with a harmonic mean of 2.94. Their density-of-states mass, with all bands and valleys, is 3.19 mₑ. At the edge's own wavevector, the next band lies 0.40 eV higher. Among the states within 0.1 eV of the edge, that vertical distance falls to about 0.11 eV.", "Holes, whose edge lies at a point near k = (0, 0.43, 0): 2.62 mₑ along a, 3.36 along b and 170 normal to the ab plane, with a harmonic mean of 4.38. Their density-of-states mass, with all bands and valleys, is 5.98 mₑ. At the edge's own wavevector, the next band lies 0.04 eV lower. Among the states within 0.1 eV of the edge, that vertical distance falls to zero.", "The remaining notes are on the crystal's structure and ground state.", "Its volume ends 6% smaller than in the measured structure from which it began. The calculation leaves out thermal and zero-point expansion."], "on_the_method": {"known_error": "We have no test on crystals of molecules or on bands as narrow as its holes', whose masses depend strongly on the functional, and whose real carriers often hop as small polarons."}}, "run_times": {"this_property": ["r²SCAN+rVV10 single point with band energies, 6 runs (56 atoms, 24 k-points): from 6 s (bands at 1 k-point) to 58 s (bands at 320 k-points) on 16 vCPUs (AMD EPYC), summing to 3.5 min.", "BoltzTraP2, band interpolation and Boltzmann transport (56 atoms, 5 bands, 477 irreducible k-points): 4 s on 4 vCPUs (AMD EPYC).", "Together these used 56 vCPU-minutes."]}}